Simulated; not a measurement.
{"formula": "BaAg2SiTeS3", "space_group": "P1", "property": "refractive index and optical absorption", "method": {"name": "r²SCAN+rVV10 by independent particles, moved to HSE06's gap, without excitons, local fields, phonons or spin–orbit coupling", "program": "dft", "known_error": "In our tests on 54 crystals with direct gaps over 1.2 eV, it missed the refractive index measured below the gap by 3% on average, while Abbe numbers were about a quarter too high, and absorption near the edge was often only half the measured."}, "notes": ["If p, d or f levels of Te form a band edge, spin–orbit coupling mixes them, which can brighten a weak or forbidden transition, though not one that parity forbids, and can shrink the spread between polarisations.", "The onsets share the error of HSE06's gap. In our tests on 80 compounds of Cu or Ag, HSE06 missed the measured gap by 0.35 eV on average, and was usually too narrow.", "Coordinates of k are in the reciprocal axes of the conventional cell.", "The remaining notes are on the crystal's structure and ground state.", "r²SCAN+rVV10 puts Cu's and Ag's filled d levels too high, so such a compound's gap is typically 0.6 to 1.1 eV too narrow, and can close."], "caution": "Some of these results are doubtful; see the notes after them.", "structure": {"cell": {"a": 6.294, "b": 6.235, "c": 6.423, "alpha": 113.77, "beta": 112.93, "gamma": 98.47}, "sites": [["Ag", "1a", 0, 0, 0], ["Ag", "1a", 0.3609, 0.412, 0.0273], ["Ba", "1a", 0.6684, 0.2293, 0.5487], ["Si", "1a", 0.117, 0.6631, 0.4705], ["Te", "1a", 0.4924, 0.0067, 0.8946], ["S", "1a", 0.1164, 0.6664, 0.1397], ["S", "1a", 0.1537, 0.3329, 0.4772], ["S", "1a", 0.8033, 0.7265, 0.4958]], "relaxed_in": "r²SCAN+rVV10", "starting_structure": "a calculated one from the Open Quantum Materials Database"}, "values": {"refractive_index_at_long_wavelengths": 2.52, "electronic_permittivity": 6.35, "refractive_index_at_589_nm": 2.71, "refractive_index_at_589_nm_by_polarisation": {"at 32° from b": 2.58, "at 18° from a": 2.75, "at 53° from c": 2.81}, "birefringence_at_long_wavelengths": 0.166, "birefringence_at_589_nm": 0.227, "abbe_number": null, "onset_of_direct_absorption_at_1_per_μm_eV": 2.72, "onset_above_band_gap_eV": 0.94, "onset_of_direct_absorption_at_10_per_μm_eV": 3.23, "direct_absorption_at_589_nm_per_μm": 0.15, "efficiency_of_an_ideal_solar_cell_0.5_μm_thick_by_direct_absorption_percent": 9.0}, "ground_state": {"method": "r²SCAN+rVV10", "program": "dft", "energy_above_hull_meV_per_atom": 85, "magnetic_order": "none"}, "notes_on_the_results": {"notes": ["Every transition is moved up by 0.55 eV, which makes the least direct gap 1.77 eV, as in HSE06. That is also its band gap.", "The transition across r²SCAN+rVV10's least direct gap, at the zone-boundary point k = (0.5, 0.5, −0.5), is weak: its Kane energy 2|p|²/m is 0.07 eV, as a mean over polarisations. The first transition at that point whose mean Kane energy is 1 eV or more lies 1.50 eV higher.", "Direct absorption that is under 1 per μm, but can still matter in a thick piece, begins at the least direct gap of 1.77 eV.", "Some polarisation reaches 1 per μm at 2.62 eV, and at 2.90 eV all of them do, a spread of 0.28 eV. The first polarisation lies at 46° from c and the last at 25° from b, 85° apart.", "Up to 9 eV, the mean ε₂, smoothed by 0.1 eV, has a peak of 9.0 at 4.9 eV.", "Light of 589 nm lies above the direct gap, so the index there is the real part of a complex one, which we haven't tested and which can change fast with the wavelength. The mean index rises by 0.1802 from 656 to 486 nm, for an Abbe number of 9.5, which doesn't count, since the crystal absorbs at or near those wavelengths.", "Sunlight (AM1.5G) offers 20.4 mA/cm² above the band gap of 1.77 eV, of which a film 500 nm thick on a mirror, with no reflection at its front, absorbs 6.7. With only the radiative loss of a perfect absorber with that gap, a film's efficiency would be 9.0%."]}, "run_times": {"this_property": ["HSE06 single point with band energies (8 atoms, 80 k-points, bands at 5 k-points): 28 s on 16 vCPUs (AMD EPYC).", "r²SCAN+rVV10 single point with independent-particle optics (8 atoms, 100 k-points, 85 bands, k·p interpolation between the k-points): 65 s on 4 vCPUs (AMD EPYC).", "r²SCAN+rVV10 single point with independent-particle optics (8 atoms, 100 k-points, 1 k-point for the optics, 18 empty bands): 50 s on 4 vCPUs (AMD EPYC).", "Together these used 15 vCPU-minutes."]}}